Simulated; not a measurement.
{"formula": "Y13Ag2", "space_group": "P-1", "property": "orbital make-up of the electronic states", "method": {"name": "r²SCAN, with Löwdin's projections of the states", "program": "our DFT code", "known_error": "In our tests on 61 crystals, our DFT code and VASP agreed within 0.05 eV on a centre and 1 point on a share nine times in ten, but another choice of orbitals often changes a share by 10 to 60% of itself, and typically moves a centre by 0.1 eV, or by 0.3 for an early metal's d and 0.7 for a metal's p."}, "notes": ["Our DFT code projects the states on free atoms' orbitals, made orthogonal by Löwdin's method, and our own script averages over energy, so counts and shares are approximate.", "A shell's centre is the mean energy of the middle 80% of its filled states, over all its element's atoms, and its marks are the means around their 10% and 90% points. Its count includes its share of the bonds, so a formally empty shell has one too.", "Energies are from the Fermi level, and states are counted down to −12 eV, or −17 for Y 4d. A shell may have gaps between its marks, so its centre is a mean and needn't be a level. Weight in a distant band can pull a mark far out, and the centre too.", "Densities of states are of both spins, and are converged to about 5%, except beside narrow peaks and in dips. Those at the Fermi level are averaged over about 0.1 eV, so beside a steep edge they take in its tail.", "The rest of the states lies in shells that aren't named, such as most elements' outer s, or in no orbital, as between the atoms. Most metals' empty p shells aren't projected on, so their neighbours' counts and shares take in part of that weight.", "The d shell of Y is wide enough to take in part of the neighbours' states, so its weight in the filled states and at the Fermi level can be too high.", "The remaining notes are on the crystal's structure and ground state.", "r²SCAN can give a metal moments that are too large, or that the real one lacks, and can choose the wrong order."], "values": {"filled_shells": {"Y 4d": {"electrons_per_atom": 2.1, "centre_eV": -0.95, "lower_mark_eV": -2.5, "upper_mark_eV": -0.2}, "Ag 4d": {"electrons_per_atom": 9.7, "centre_eV": -5.0, "lower_mark_eV": -5.1, "upper_mark_eV": -4.9}}, "states_at_the_fermi_level_per_eV_per_atom": 1.1, "mean_states_per_eV_per_atom_in_ranges_from_the_fermi_level": {"−1.5 to 0 eV": 1.08, "−0.3 to 0 eV": 1.18, "0 to 0.3 eV": 1.12, "0 to 1.5 eV": 1.27}, "shares_at_the_fermi_level_percent": {"Y 4d": 84, "Ag 4d": 1, "the rest": 15}, "states_at_the_fermi_level_per_eV_per_atom_of_its_element": {"Y 4d": 1.06, "Ag 4d": 0.078}}, "structure": {"cell": {"a": 6.712, "b": 8.587, "c": 8.901, "alpha": 65.96, "beta": 79.37, "gamma": 83.08}, "sites": [["Y", "1a", 0, 0, 0], ["Y", "2i", 0.1127, 0.477, 0.7277], ["Y", "2i", 0.1957, 0.2343, 0.1453], ["Y", "2i", 0.2422, 0.952, 0.574], ["Y", "2i", 0.3135, 0.6605, 0.9642], ["Y", "2i", 0.3708, 0.4074, 0.3905], ["Y", "2i", 0.4921, 0.8576, 0.2089], ["Ag", "2i", 0.0613, 0.7719, 0.3828]], "relaxed_in": "r²SCAN", "starting_structure": "a calculated one from the Alexandria database"}, "ground_state": {"method": "r²SCAN", "program": "our DFT code", "energy_above_hull_meV_per_atom": 78, "magnetic_order": "ferromagnetic"}, "notes_on_the_results": {"notes": ["Within 1.5 eV of the Fermi level the density of states, per eV and atom and averaged over about 0.1 eV, is highest (1.51) at −0.40 eV. Within 1.5 eV of the Fermi level it is lowest (0.78) at the lower end of that range."]}, "run_times": {"this_property": ["Our DFT code, r²SCAN single point with density of states (15 atoms, 150 k-points, 720-point k-mesh for the density of states, spin-polarised): 5.7 min on 16 vCPUs (AMD EPYC)."]}}